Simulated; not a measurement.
{"formula": "Cu2FeSnS4", "space_group": "I-42m", "property": "surface energy and band edges", "of": {"face": "(1 0 1)", "terminations": ["Sn, with S at 0.62 Å beneath it as cut", "S, with Cu at 0.59 Å beneath it as cut"]}, "method": {"name": "r²SCAN on a slab", "program": "dft"}, "notes": ["The cut breaks 6.1 Cu–S (2.30 Å) and 6.1 Sn–S (2.45 Å) bonds per nm², for the two new faces together.", "The slab's two sides differ, so its energy and stress are their means, and any pair of numbers is in the order of the terminations.", "The slab is bare and stoichiometric. A learned potential (PET-OMat) chose its cut.", "The values leave out spin–orbit coupling.", "The remaining notes are on the crystal's structure and ground state.", "r²SCAN can choose the wrong magnetic order, or give one to a crystal that really has none."], "caution": "Some of these results are doubtful; see the notes after them.", "structure": {"cell": {"a": 5.448, "c": 10.623}, "sites": [["Cu", "4d", 0, 0.5, 0.25], ["Fe", "2a", 0, 0, 0], ["Sn", "2b", 0, 0, 0.5], ["S", "8i", 0.2391, 0.2391, 0.1321]], "relaxed_in": "r²SCAN", "starting_structure": "a measured one from the Crystallography Open Database", "slab": {"atoms": 80, "thickness_A": 24.2, "surface_cell": {"a": 6.56, "b": 10.12, "gamma": 101.6}}}, "values": {"mean_surface_energy_J_per_m2": null, "ionisation_energy_eV": null, "electron_affinity_eV": null}, "ground_state": {"method": "r²SCAN", "program": "dft", "energy_above_hull_meV_per_atom": 21, "magnetic_order": "antiferromagnetic"}, "notes_on_the_results": {"notes": ["As cut, the slab has an electric field inside, from a polar cut or from charge that passes between its sides, and it wasn't relaxed. Another termination of this face needn't have one. Such a field tilts a slab's levels, and makes its energy depend on its thickness. So its figures are unreliable, and none is given as a value.", "The remaining notes are on the crystal's structure and ground state.", "Without a U, the gap in r²SCAN of a compound with moments on an open d shell can be several times too narrow."], "on_the_method": {"known_error": "None applies, since it gives no value."}}, "run_times": {"this_property": ["The learned potential PET-OMat, first guess at the structure, which DFT may not use (16 atoms): 16 s on 4 vCPUs (Intel Xeon).", "The learned potential PET-OMat, screening and relaxations of candidate slabs, 4 runs (at most 96 atoms): from 59 s (1 face) to 4.2 min (13 faces) on 16 vCPUs, summing to 9.1 min.", "r²SCAN single point, 32 runs (spin-polarised): from 17 s (16 atoms, 5×5×5 k-mesh) to 15 min (80 atoms, 54 k-points, cell with vacuum) on 16 vCPUs (AMD EPYC), summing to 1.9 h.", "r²SCAN single point, 2 runs (96 atoms, 45 k-points, spin-polarised, cell with vacuum): 12 to 14 min each on 32 vCPUs (AMD EPYC).", "r²SCAN relaxation in a fixed cell, 12 runs (spin-polarised, cell with vacuum): from 57 s (32 atoms, 9 k-points, 5 steps) to 19 min (96 atoms, 18 k-points, 13 steps) on 16 vCPUs (AMD EPYC), summing to 62 min.", "r²SCAN single point with band energies, 3 runs (spin-polarised, cell with vacuum): from 88 s (48 atoms, 16 k-points, bands at 20 k-points) to 22 min (160 atoms, 9 k-points, bands at 14 k-points) on 16 vCPUs (AMD EPYC), summing to 31 min.", "r²SCAN single point with band energies, 2 runs (16 atoms, bands at 1 k-point, spin-polarised): 22 s (36 k-points) and 32 s (64 k-points) on 4 vCPUs (AMD EPYC).", "HSE06 single point with band energies (16 atoms, 36 k-points, bands at 5 k-points, spin-polarised): 74 s on 16 vCPUs (AMD EPYC).", "HSE06 single point, 3 runs (spin-polarised, cell with vacuum): from 6.0 min (32 atoms, 9 k-points) to 7.6 min (48 atoms, 6 k-points) on 16 vCPUs (AMD EPYC), summing to 21 min.", "HSE06 single point, 2 runs (spin-polarised, cell with vacuum): 12 min (64 atoms, 8 k-points) and 17 min (96 atoms, 4 k-points) on 32 vCPUs.", "Together these used 94 vCPU-hours.", "These runs were for 7 cuts of its faces together."]}}